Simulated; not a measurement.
{"formula": "CrO2", "space_group": "P4_2/mnm", "property": "sound speeds, the Debye temperature, and rough estimates of the thermal conductivity", "method": {"name": "Christoffel's equation for sound, starting from the crystal as relaxed in r²SCAN", "program": "VASP 6.6.1", "run_in": "r²SCAN", "by_quantity": ["Debye temperature, longitudinal speed of sound, transverse speed of sound: r²SCAN, from the elastic constants"], "in_general": "The elastic constants, from strained cells in the ground state's own method, give the speeds and the Debye temperature. Cahill's model gives the conductivity of a glass, and Slack's formula a rough one for the crystal, with no scattering calculated and the anharmonicity guessed from Poisson's ratio. In our test on 51 measured crystals, with r²SCAN's elastic constants, Slack's was typically off by a factor of 2.6, either way. The ground state's own program gives the stresses. Our own scripts fit the elastic constants to them, and apply the published formulas.", "caveats": ["The ground state's runs didn't search the filling of the open d or f shell, so a state of lower energy, perhaps with a gap, may have been missed."]}, "values": {"longitudinal_sound_speed_of_a_polycrystal_in_km/s": 9.2, "shear_sound_speed_of_a_polycrystal_in_km/s": 5.01, "Debye_mean_of_the_sound_speeds_in_km/s": 5.48, "highest_sound_speed_in_any_direction_in_km/s": 10.22, "lowest_sound_speed_in_any_direction_in_km/s": 3.01, "acoustic_impedance_of_a_polycrystal_in_MRayl": 45.4, "Debye_temperature_from_the_elastic_constants_in_K": 773, "least_lattice_thermal_conductivity_at_300_K_by_Cahill's_model_in_W/(m_K)": 1.62, "lattice_thermal_conductivity_at_300_K_by_Slack's_formula_in_W/(m_K)": null}, "structure": {"cell": {"a": 4.405, "c": 2.913}, "sites": [["Cr", "2a", 0, 0, 0], ["O", "4f", 0.3028, 0.3028, 0]], "relaxed_in": "r²SCAN", "starting_structure": "a measured one from the Crystallography Open Database"}, "notes_on_the_results": {"notes": ["Sound, from the elastic constants by VASP's r²SCAN: in a polycrystal 9.20 km/s lengthwise and 5.01 in shear, from a bulk modulus of 253 GPa, a shear modulus of 124 GPa and a density of 4.94 g/cm³. Its acoustic impedance is 45.4 MRayl.", "The three waves' speeds in km/s are 8.04, 7.00 and 5.36 along a; 10.13, 5.36 and 5.36 along c. Over all directions they range from 3.01 to 10.22.", "Debye temperature: 773 K, from a mean speed of 5.48 km/s, which is over the single crystal's directions and weights the slowest waves most.", "Cahill's model gives 1.62 W/(m K) at 300 K for the conductivity that its lattice would have as a glass, which is roughly the least that it could have.", "In r²SCAN it is a metal, whose electrons carry and scatter heat, so Slack's estimate is left out."]}, "run_times": {"this_calculation": ["The learned potential PET-OMat, finite-difference Hessian to precondition DFT's relaxation, 5 runs (6 atoms): 10 s each on 4 vCPUs (AMD EPYC), summing to 50 s.", "VASP, r²SCAN relaxation in a fixed cell for the elastic constants, 4 runs (6 atoms, 5,175 k-points, spin-polarised): from 22 min (3 steps) to 93 min (5 steps) on 32 vCPUs (AMD EPYC), summing to 3.4 h.", "VASP, r²SCAN relaxation in a fixed cell for the elastic constants (6 atoms, 5,175 k-points, spin-polarised, 2 steps): 13 min on 16 vCPUs (AMD EPYC).", "Together these used 111 vCPU-hours."]}}